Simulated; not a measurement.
{"material": "amorphous SiO₂/largely crystalline HfO₂ with an oxide layer of 50% Ce and 50% Li", "family": "dipole layers between amorphous silica and largely crystalline hafnia", "design": {"dopant": "Li", "codopant": "Ce", "share": 50}, "added_cations_1e14_per_cm2": {"Ce": 3.63, "Li": 3.63}, "method": "Learned potentials made this structure. NEP89 quenched the two films, and PET-MAD relaxed them, and then, with every mass set to 25 u, melted the middle of the stack at 5000 K, held it at 3200 K for 4.5 ps, cooled it to 1400 K in 9 ps and then to 100 K, and relaxed it. r²SCAN at 500 eV (PAW, Γ point, dipole correction) then relaxed it for up to 12 steps, towards 0.12 eV/Å. Atoms tagged 0 stayed where the potentials put them, and those tagged 2 moved as one body. The undoped stacks' and crystalline oxides' values were calculated beforehand in the DFT code, with the same PAW files. A threshold shift is the vacuum step of a blank, which is the same stack with a layer of HfO₂, less this stack's.", "check_against_measurements": "This method missed its check: for six elements, differences between mean shifts were 0.32 V off, where 0.25 was allowed and predicting no change gives 0.44. That supports a large change's direction, and not its size. The other quantities are unchecked. No measured shift was compared for Ce. No measured shift was compared for Li.", "limits": "There is no silicon channel, gate metal or fixed charge, and the layer was put at the interface by hand. The potentials have no explicit long-range electrostatics. PET-MAD's energies favour large dipoles more than r²SCAN's do, so it probably exaggerates differences between layers. The slab's free faces can set its gap. The melt's height is fixed by an assumed volume for each oxide, which the added thickness mostly repeats.", "note": "This is one small glass. Its step scatters from glass to glass by 0.6 to 1.2 V, depending on the layer, so only the mean of many is a prediction. A state's shares are as the DFT code divides it among the atoms, and another division would give other shares.", "zero_of_the_shifts": "The blank only adds HfO₂ to HfO₂, which should shift nothing, yet its vacuum step lies 0.26 ± 0.05 V from that of the stack with no layer, for an unknown cause. So the zero of these shifts is unsure by about that much, and those from the blank were mostly more negative than the measured ones.", "threshold_shift_of_all_cells_V": {"mean": -0.729, "standard_error": 0.064, "cells": 121, "mean_from_the_stack_with_no_layer": -0.467}, "r2SCAN": {"vacuum_step_hafnia_less_silica_eV": -1.329, "slab_gap_eV": 1.602, "highest_filled_state_shares": {"O": 0.92, "Si": 0.04, "Hf": 0.0, "Ce": 0.0, "Li": 0.03}, "lowest_empty_state_shares": {"O": 0.05, "Si": 0.0, "Hf": 0.01, "Ce": 0.94, "Li": 0.0}, "threshold_shift_V": 0.184, "largest_force_left_eV_per_angstrom": 0.119, "dopants": {"Ce": {"effective_coordination_number": 4.78, "oxygen_bond_angstrom": 2.208, "share_of_its_oxygens_on_Si": 0.53, "share_of_its_oxygens_on_Hf": 0.41}, "Li": {"effective_coordination_number": 3.27, "oxygen_bond_angstrom": 1.989, "share_of_its_oxygens_on_Si": 0.82, "share_of_its_oxygens_on_Hf": 0.27}}, "Si_O_Si_bridges": 39, "oxygens_on_one_Si": 18, "O_O_bonds": 0}, "structure_from_the_learned_potentials": {"cell_angstrom": [10.5, 10.5, 28.0], "elements": "O O O O O O O O O Si O O Si Si O Si Si Si O O O O O O O Si O O O O O Si O O O O O O O O O O Si Si Si O Si O O O Si O O O Si Si O O Si Si Si O Si O Si Si O O Si O Si Si O Hf O O Hf Hf Hf O O Hf Hf O O O O Hf O O O O Hf Hf Hf Hf Hf O O O O Hf Hf O O O Hf O Hf O O O Hf Hf O O Hf O O Hf O Hf O O O Hf Hf O O O O O O Hf O O O O O O O O O O Ce Li O O O O O Ce Li O Li O O O O Ce Li Ce", "tags": "011011101101010001010010001001110010000111001101111111010001000001001111211122121221111211221111112221122222122211212222221212211111221222121111111111111111111111", "positions_angstrom": [[2.528, 2.356, 7.564], [9.837, 7.982, 10.047], [7.77, 8.462, 15.515], [9.384, 2.866, 5.291], [0.95, 3.404, 12.29], [8.218, 0.292, 14.436], [6.952, 3.667, 15.462], [5.701, 1.542, 7.949], [5.478, 2.025, 10.636], [2.431, 8.538, 9.355], [9.777, 0.232, 5.561], [9.523, 0.189, 10.38], [1.121, 2.605, 8.338], [9.408, 1.364, 14.226], [4.651, 5.591, 5.022], [5.046, 5.304, 8.176], [5.757, 1.38, 6.337], [10.128, 9.491, 9.541], [10.267, 6.33, 7.377], [5.729, 9.963, 14.731], [6.161, 8.542, 7.679], [0.676, 4.146, 8.182], [5.308, 6.964, 12.343], [8.3, 8.687, 6.01], [2.06, 7.514, 8.162], [2.782, 2.344, 5.946], [10.16, 6.06, 11.946], [6.246, 7.569, 5.236], [6.214, 5.723, 7.144], [7.674, 4.657, 13.006], [1.261, 9.662, 9.402], [9.271, 6.609, 10.722], [2.756, 3.814, 5.258], [6.211, 10.37, 5.862], [7.728, 2.285, 9.46], [10.495, 1.789, 7.497], [9.468, 9.701, 8.015], [2.093, 6.323, 5.852], [4.251, 1.66, 5.723], [3.909, 9.104, 8.961], [1.153, 2.276, 9.916], [6.064, 8.633, 10.394], [6.706, 8.83, 6.182], [8.045, 3.649, 5.878], [1.386, 10.284, 15.322], [9.602, 2.718, 15.142], [3.29, 5.213, 5.84], [8.792, 8.393, 18.652], [1.781, 2.757, 16.993], [4.864, 6.632, 9.133], [4.615, 2.517, 11.906], [5.584, 4.016, 8.985], [3.075, 2.11, 11.608], [1.635, 0.08, 16.974], [1.117, 7.121, 6.891], [7.227, 9.519, 14.363], [1.428, 1.684, 5.297], [7.371, 4.934, 5.05], [9.78, 4.975, 8.143], [1.96, 3.164, 11.075], [6.162, 5.963, 5.539], [6.855, 2.518, 5.901], [9.676, 9.382, 6.445], [8.59, 4.231, 7.318], [10.389, 1.69, 5.865], [5.291, 8.246, 9.023], [3.717, 4.89, 7.37], [0.492, 8.458, 6.2], [6.563, 7.822, 11.743], [9.234, 5.422, 9.586], [6.181, 2.496, 9.227], [6.872, 7.297, 16.229], [3.518, 8.983, 22.978], [4.502, 1.031, 15.031], [5.968, 6.633, 15.066], [2.67, 6.503, 13.886], [1.769, 2.582, 22.548], [1.769, 7.831, 22.546], [6.913, 4.214, 17.306], [7.02, 6.542, 22.915], [5.647, 2.888, 18.029], [3.518, 5.167, 21.448], [5.269, 7.83, 22.547], [3.424, 0.016, 19.329], [0.709, 8.781, 15.505], [2.148, 5.416, 17.049], [7.054, 5.509, 19.248], [0.022, 10.418, 21.447], [0.116, 2.574, 18.89], [8.492, 3.192, 17.893], [0.016, 3.733, 22.972], [5.267, 9.298, 21.159], [1.694, 1.429, 18.725], [5.135, 1.19, 18.837], [5.181, 6.498, 18.825], [1.53, 6.797, 15.52], [3.602, 3.813, 17.399], [5.088, 5.259, 17.246], [0.02, 6.543, 22.914], [3.52, 1.293, 22.921], [1.769, 4.046, 21.156], [10.276, 9.156, 17.582], [3.349, 9.189, 17.639], [8.771, 9.301, 21.155], [1.771, 1.32, 20.966], [8.772, 6.572, 20.96], [8.769, 2.58, 22.541], [0.02, 8.985, 22.972], [8.896, 1.344, 18.757], [7.016, 3.731, 22.968], [5.265, 1.318, 20.96], [7.02, 1.291, 22.912], [8.897, 6.508, 18.73], [1.8, 6.564, 18.804], [5.269, 6.569, 20.963], [3.703, 7.782, 19.002], [5.267, 2.581, 22.542], [8.768, 4.05, 21.153], [8.774, 1.322, 20.959], [0.018, 5.166, 21.446], [1.771, 6.568, 20.963], [7.019, 10.415, 21.446], [0.042, 0.036, 19.302], [3.519, 3.734, 22.974], [0.03, 6.918, 17.326], [7.018, 5.167, 21.446], [3.519, 10.416, 21.452], [0.081, 5.463, 19.33], [2.846, 0.008, 14.687], [9.27, 0.34, 17.124], [3.475, 5.278, 19.292], [3.391, 2.505, 18.933], [1.772, 9.295, 21.154], [8.77, 7.833, 22.543], [7.012, 0.508, 19.242], [3.518, 6.542, 22.918], [0.019, 1.292, 22.918], [5.266, 4.048, 21.152], [0.233, 5.235, 15.06], [7.019, 8.983, 22.972], [3.164, 7.876, 16.183], [5.991, 7.834, 17.501], [7.886, 6.125, 16.882], [1.524, 8.536, 18.446], [5.884, 4.643, 14.007], [8.908, 1.134, 8.745], [2.537, 4.55, 10.513], [7.187, 8.84, 12.868], [4.591, 0.3, 17.059], [9.23, 1.948, 12.724], [4.643, 4.142, 12.19], [9.73, 4.302, 13.22], [4.35, 7.649, 14.672], [0.352, 0.614, 14.426], [0.062, 1.267, 11.507], [7.748, 6.873, 11.198], [5.149, 1.876, 13.29], [2.535, 7.787, 10.778], [4.18, 2.94, 15.69], [0.04, 3.871, 16.863], [8.117, 1.377, 11.132], [3.278, 6.119, 11.814]]}, "structure_after_r2SCAN": {"cell_angstrom": [10.5, 10.5, 28.0], "elements": "O O O O O O O O O Si O O Si Si O Si Si Si O O O O O O O Si O O O O O Si O O O O O O O O O O Si Si Si O Si O O O Si O O O Si Si O O Si Si Si O Si O Si Si O O Si O Si Si O Hf O O Hf Hf Hf O O Hf Hf O O O O Hf O O O O Hf Hf Hf Hf Hf O O O O Hf Hf O O O Hf O Hf O O O Hf Hf O O Hf O O Hf O Hf O O O Hf Hf O O O O O O Hf O O O O O O O O O O Ce Li O O O O O Ce Li O Li O O O O Ce Li Ce", "tags": "011011101101010001010010001001110010000111001101111111010001000001001111211122121221111211221111112221122222122211212222221212211111221222121111111111111111111111", "positions_angstrom": [[2.528, 2.356, 7.564], [9.812, 7.938, 10.069], [7.9, 8.26, 15.339], [9.384, 2.866, 5.291], [0.859, 3.29, 12.21], [8.228, 0.167, 14.391], [7.228, 3.461, 15.235], [5.701, 1.542, 7.949], [5.453, 1.939, 10.53], [2.412, 8.541, 9.355], [9.777, 0.232, 5.561], [9.466, 0.142, 10.376], [1.121, 2.605, 8.338], [9.475, 1.164, 14.13], [4.651, 5.591, 5.022], [5.046, 5.304, 8.176], [5.757, 1.38, 6.337], [10.093, 9.449, 9.548], [10.267, 6.33, 7.377], [5.787, 9.68, 14.491], [6.161, 8.542, 7.679], [0.676, 4.146, 8.182], [5.287, 7.066, 12.282], [8.3, 8.687, 6.01], [2.06, 7.514, 8.162], [2.782, 2.344, 5.946], [9.996, 6.014, 12.019], [6.246, 7.569, 5.236], [6.214, 5.723, 7.144], [7.551, 4.444, 12.786], [1.226, 9.644, 9.411], [9.219, 6.557, 10.719], [2.756, 3.814, 5.258], [6.211, 10.37, 5.862], [7.751, 2.309, 9.448], [10.495, 1.789, 7.497], [9.468, 9.701, 8.015], [2.093, 6.323, 5.852], [4.251, 1.66, 5.723], [3.884, 9.123, 8.944], [1.14, 2.188, 9.887], [6.071, 8.682, 10.342], [6.706, 8.83, 6.182], [8.045, 3.649, 5.878], [1.483, 10.015, 15.054], [9.777, 2.463, 15.075], [3.29, 5.213, 5.84], [8.976, 8.075, 18.414], [2.026, 2.447, 16.8], [4.843, 6.642, 9.135], [4.618, 2.42, 11.804], [5.59, 4.028, 8.997], [3.06, 2.033, 11.595], [1.794, -0.233, 16.702], [1.117, 7.121, 6.891], [7.338, 9.339, 14.223], [1.428, 1.684, 5.297], [7.371, 4.934, 5.05], [9.78, 4.975, 8.143], [1.93, 3.071, 11.056], [6.162, 5.963, 5.539], [6.855, 2.518, 5.901], [9.676, 9.382, 6.445], [8.59, 4.231, 7.318], [10.389, 1.69, 5.865], [5.268, 8.272, 9.001], [3.717, 4.89, 7.37], [0.492, 8.458, 6.2], [6.583, 7.806, 11.637], [9.269, 5.367, 9.602], [6.204, 2.502, 9.192], [7.031, 7.048, 16.011], [3.718, 8.602, 22.705], [4.584, 0.77, 14.798], [6.123, 6.433, 14.834], [2.729, 6.149, 13.634], [1.969, 2.202, 22.275], [1.969, 7.451, 22.272], [7.127, 3.893, 17.109], [7.22, 6.161, 22.641], [5.824, 2.576, 17.773], [3.718, 4.787, 21.174], [5.469, 7.45, 22.273], [3.646, -0.35, 19.057], [0.84, 8.494, 15.227], [2.353, 5.133, 16.792], [7.243, 5.162, 18.981], [0.222, 10.037, 21.174], [0.327, 2.226, 18.652], [8.695, 2.873, 17.696], [0.216, 3.352, 22.698], [5.467, 8.917, 20.885], [1.903, 1.085, 18.481], [5.334, 0.856, 18.572], [5.368, 6.165, 18.556], [1.687, 6.519, 15.27], [3.806, 3.496, 17.229], [5.297, 4.949, 16.95], [0.22, 6.163, 22.641], [3.72, 0.912, 22.647], [1.969, 3.666, 20.883], [10.454, 8.839, 17.334], [3.535, 8.857, 17.352], [8.971, 8.921, 20.881], [1.971, 0.939, 20.693], [8.972, 6.192, 20.687], [8.969, 2.2, 22.268], [0.22, 8.604, 22.699], [9.085, 1.014, 18.504], [7.216, 3.35, 22.694], [5.465, 0.938, 20.687], [7.22, 0.911, 22.638], [9.09, 6.199, 18.476], [1.99, 6.246, 18.546], [5.469, 6.189, 20.689], [3.858, 7.406, 18.691], [5.467, 2.2, 22.268], [8.968, 3.669, 20.88], [8.974, 0.941, 20.685], [0.218, 4.786, 21.173], [1.971, 6.188, 20.689], [7.219, 10.034, 21.172], [0.241, -0.31, 19.032], [3.719, 3.353, 22.7], [0.21, 6.615, 17.101], [7.218, 4.786, 21.172], [3.719, 10.035, 21.178], [0.273, 5.09, 19.038], [2.921, -0.195, 14.384], [9.452, 0.02, 16.874], [3.681, 4.912, 19.017], [3.608, 2.155, 18.742], [1.972, 8.915, 20.881], [8.97, 7.453, 22.269], [7.207, 0.17, 18.969], [3.718, 6.161, 22.644], [0.219, 0.911, 22.644], [5.466, 3.667, 20.878], [0.334, 4.966, 14.934], [7.219, 8.602, 22.698], [3.334, 7.632, 15.842], [6.138, 7.561, 17.288], [8.046, 5.869, 16.638], [1.724, 8.212, 18.156], [5.867, 4.373, 13.977], [8.938, 1.135, 8.748], [2.522, 4.432, 10.446], [7.384, 8.745, 12.706], [4.717, 0.041, 16.78], [9.192, 1.819, 12.677], [4.664, 4.04, 12.097], [9.602, 4.159, 13.165], [4.624, 7.584, 14.278], [0.392, 0.336, 14.206], [0.027, 1.244, 11.431], [7.644, 6.767, 11.028], [5.238, 1.727, 13.127], [2.538, 7.784, 10.769], [4.392, 2.709, 15.462], [0.268, 3.595, 16.701], [8.051, 1.302, 11.105], [3.395, 6.04, 11.587]]}, "run_times": ["melt and quench of 2 cells with the learned potential PET-MAD, 64 runs (162 atoms): 2,129 to 5,358 s each on 4 vCPUs (AMD EPYC, Intel Xeon).", "r²SCAN relaxation, 128 runs (162 atoms): 332 to 5,263 s each on 16 vCPUs (AMD EPYC, Intel Xeon).", "HSE06 single point, 4 runs (162 atoms): 456 to 1,578 s each on 16 vCPUs (AMD EPYC, Intel Xeon)."]}